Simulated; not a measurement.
{"formula": "Fe3Ni2N", "space_group": "P4_132", "property": "plasma frequency and Fermi velocity", "method": {"name": "r²SCAN", "program": "The DFT code and BoltzTraP2 26.3.1", "known_error": "In our tests on 28 metals, its plasma frequencies missed the measured ones by 13% in the median and were mostly too high, most of all in the magnets Fe and FeSn, at 1.7 and 2.6 times the measured."}, "notes": ["BoltzTraP2 interpolated the bands from 44 irreducible k-points. The sums over the Fermi surface are at 300 K, without spin–orbit coupling. The plasma frequency is Drude's, unscreened. All electrons are taken to have one mean free path λ, which isn't calculated. Correlations that make electrons heavier are left out.", "These are the figures of the magnetic order that is given, and can change much with that order.", "The remaining notes are on the crystal's structure and ground state.", "r²SCAN can give a metal moments that are too large, or that the real one lacks, and can choose the wrong order."], "values": {"plasma_frequency_eV": 2.34, "rms_fermi_velocity_1e5_m_per_s": 1.64, "resistivity_times_mean_free_path_1e-16_ohm_m2": 22.7, "spin_polarisation_of_current_percent": 56}, "structure": {"cell": {"a": 6.259}, "sites": [["Fe", "12d", 0.125, 0.2059, 0.4559], ["Ni", "8c", 0.0677, 0.0677, 0.0677], ["N", "4a", 0.375, 0.375, 0.375]], "relaxed_in": "r²SCAN", "starting_structure": "a calculated one from the Alexandria database"}, "ground_state": {"method": "r²SCAN", "program": "dft", "energy_above_hull_meV_per_atom": 48, "magnetic_order": "ferromagnetic"}, "notes_on_the_results": {"notes": ["The mean plasma frequency is 2.07 eV for the majority spin and 1.10 eV for the minority spin, which add in squares. In these sums the two spins have 0.06 and 0.74 states per eV and atom, with root-mean-square velocities of 5.41 and 0.80 × 10⁵ m/s. With one relaxation time, the current's spin polarisation is 56%, in favour of the majority spin."]}, "run_times": {"this_property": ["r²SCAN single point with band energies, 4 runs (24 atoms, 500 k-points, spin-polarised): from 60 s (bands at 28 k-points) to 3.4 min (bands at 160 k-points) on 16 vCPUs, summing to 7.0 min.", "BoltzTraP2, band interpolation and Boltzmann transport, 2 runs (24 atoms, 23 bands): 6 s (28 irreducible k-points) and 6 s (44 irreducible k-points) on 4 vCPUs (Intel Xeon).", "Together these used 1.9 vCPU-hours."]}}